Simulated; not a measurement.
{"molecule": "AlI3", "what": "The cross section and rate for the ionisation of aluminium triiodide by electrons, with its polarisability, in the gas", "formula": "AlI3", "about": "Each species is calculated as one molecule in vacuum, in its lowest form found. Molecules are chosen to fill series, and some have never been made.", "series": ["The ions of MI3, in the gas", "The ions of AlI2X, in the gas", "The ions of AlX3, in the gas", "The ions of AlH₃₋ₙIₙ, in the gas", "The ions of AlMe₃₋ₙIₙ, in the gas", "The ions of AlF₃₋ₙIₙ, in the gas", "The ions of AlCl₃₋ₙIₙ, in the gas", "The ions of AlBr₃₋ₙIₙ, in the gas", "The ions of AlIₙ, in the gas"], "method": {"structure": "The lowest form found of the neutral, a singlet, from starts that the learned potential OrbMol-v2 proposed. It was relaxed in ωB97X-D3(BJ), in PySCF.", "cross_section": "The binary-encounter-Bethe (BEB) model of Kim and Rudd (Phys. Rev. A 50, 3954), a formula with no fitted constant, on the binding and kinetic energies of Hartree–Fock orbitals from PySCF 2.15.1. Those are in def2-TZVP. The level with the largest share (92%) of the orbital that ωB97X-D3(BJ)'s ion lacks is moved to ωB97M-V's vertical ionisation energy, as is any that lies above that, and the others keep Hartree–Fock's energies, which are often too deep. The rates depend strongly on those levels, so they're rougher than the peak. It's the total over all the ions that a collision gives, but leaves out excitation followed by autoionisation. Orbitals of like energies are listed together. Atoms beyond Ne have that basis uncontracted, and SBKJC core potentials, after Huo and Kim (Chem. Phys. Lett. 319, 576). Ionisation from those cores is left out.", "on_G₀W₀'s_levels": "The same sum, on ωB97X-D3(BJ)'s orbitals in that basis, with their binding energies from PySCF's G₀W₀ (density-fitted, by analytic continuation), and with no level moved. Each estimates a band of the photoelectron spectrum, without spin–orbit coupling, though beyond about 20 eV a real band often breaks up into satellites. Levels that DFT puts deeper than 40 eV only keep DFT's energies, and are marked so. A level's make-up is Löwdin's, in the free atoms' orbitals.", "dipole_and_polarisability": "ωB97M-V without its VV10 term, in PySCF, with all electrons in x2c-TZVPPall and diffuse functions. The polarisability is the electronic part alone, from the dipole in small static fields."}, "checks_against_measurements": ["On 13 measured peak cross sections of main-group molecules (etchants, CO2 and halides of Si, Ga, Ge and Sn), BEB on Hartree–Fock's levels is off by a mean of 1.54 Å² (20.6%), and it misses the limits that were set beforehand (20% in values, 50% in their differences, and 85% of those with the right sign). Its mean signed error is -9.8%, and its largest is 3.71 Å². Its differences between related molecules are 38% off, and 10 of the 11 that are clearly not zero have the right sign. On those 13, BEB on G₀W₀'s levels is off by 22.7%, and misses the limits too. On 7 more (alcohols, oxides of nitrogen and C2H2), which are too few to judge, the two are off by 12.5% and 20.6%, or 16.1% and 19.5% with a rough value for SiMe4.", "The rates, and the cross sections away from the peak, aren't checked.", "On 240 measured photoelectron bands up to 20 eV, of 50 small closed-shell molecules with no metal (matched in order), G₀W₀ is off by a mean of 0.24 eV (1.6%) and at most 1.0 eV, which passes the limit of 3% that was set beforehand. On 58 measured first bands of closed shells, many with heavy atoms, G₀W₀ is off by a mean of 0.15 eV (1.3%) and at most 0.5 eV, which passes the limit of 3% that was set beforehand. Radicals' aren't checked.", "On 16 measured polarisabilities (of hydrides, halides, three metallocenes and OsO4), ωB97M-V is off by a mean of 0.31 Å³ (3.6%), which passes the limit of 6% that was set beforehand, as do its trends. It had no case like this one, so this counts as unchecked."], "vertical_ionisation_energy_eV": {"ωB97M-V": 9.68, "PBE0-D3(BJ)": 9.21, "r²SCAN-D4": 9.01, "B2GP-PLYP-D3(BJ)": 9.4, "CCSD(T)": 9.59}, "Hartree–Fock_orbitals_[binding_eV,kinetic_eV,electrons]": [[10.1, 13.9, 2, "moved to the ionisation energy"], [10.7, 13.1, 8], [11.4, 11.3, 2], [12.4, 12.7, 4], [14.9, 10.6, 2], [24.5, 10.3, 4], [25.2, 9.0, 2]], "BEB_cross_section_Å²": {"10 eV": 0.0678, "12 eV": 1.5, "15 eV": 5.14, "20 eV": 10.1, "30 eV": 15.2, "50 eV": 17.9, "70 eV": 17.5, "100 eV": 15.9, "200 eV": 11.4, "500 eV": 6.19, "1000 eV": 3.63}, "its_peak": {"eV": 54, "Å²": 17.9}, "BEB_rate_coefficient_for_Maxwellian_electrons_m³_per_s": {"kT = 2 eV": {"value": 7.9e-16, "with_the_methods'_highest_and_lowest_ionisation_energies": [7.9e-16, 9.1e-16]}, "kT = 3 eV": {"value": 6.2e-15, "with_the_methods'_highest_and_lowest_ionisation_energies": [6.2e-15, 6.7e-15]}, "kT = 5 eV": {"value": 3.6e-14, "with_the_methods'_highest_and_lowest_ionisation_energies": [3.6e-14, 3.8e-14]}, "kT = 10 eV": {"value": 1.6e-13, "with_the_methods'_highest_and_lowest_ionisation_energies": [1.6e-13, 1.7e-13]}}, "on_G₀W₀'s_levels": {"G₀W₀_levels_[binding_eV,kinetic_eV,electrons,make-up]": [[9.8, 14.1, 2, "100% I 5p"], [10.3, 13.3, 8, "98% I 5p"], [11.0, 11.4, 2, "80% I 5p"], [11.9, 12.7, 4, "80% I 5p"], [14.2, 10.6, 2, "60% I 5p, 26% Al 3s"], [21.3, 10.5, 4, "84% I 5s"], [21.8, 9.1, 2, "82% I 5s"]], "BEB_cross_section_Å²": {"10 eV": 0.0345, "12 eV": 1.9, "15 eV": 5.9, "20 eV": 11.0, "30 eV": 16.6, "50 eV": 19.3, "70 eV": 18.7, "100 eV": 16.9, "200 eV": 12.1, "500 eV": 6.53, "1000 eV": 3.83}, "its_peak": {"eV": 52, "Å²": 19.3}, "BEB_rate_coefficient_for_Maxwellian_electrons_m³_per_s": {"kT = 2 eV": 9.4e-16, "kT = 3 eV": 7.1e-15, "kT = 5 eV": 4e-14, "kT = 10 eV": 1.8e-13}, "agreement": "Its first level, at 9.83 eV, is 1% below ωB97M-V's vertical ionisation energy without its spin–orbit shift. Its peak is 8% above that on Hartree–Fock's levels, and its rate at kT = 3 eV is 15% above theirs."}, "in_ωB97M-V": {"dipole_moment_D": 0.01, "mean_polarisability_Å³": 19.4}, "atoms_in_ωB97X-D3(BJ)_Å": "Al 0.000 0.000 0.000; I 0.648 -1.487 -1.804; I -0.029 2.399 -0.356; I -0.611 -0.912 2.163", "run_times": ["ωB97X-D3(BJ) relaxations of a neutral species, with its vibrations, and its single points in four functionals and with spin–orbit coupling, and its ions at that structure, its Hartree–Fock orbitals and its dipole in small fields, in PySCF (4 atoms): 326 s on 8 vCPUs (AMD EPYC).", "ωB97X-D3(BJ) single points of a neutral and its cation, with the neutral's Hartree–Fock orbitals and G0W0 levels, in PySCF (4 atoms): 76 s on 4 vCPUs (Intel Xeon)."]}